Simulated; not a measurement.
{"property": "binding energies and charge levels of a defect pair", "host": "silicon", "formula": "Si", "space_group": "Fd-3m", "defect": "Zn on a site of Si next to a vacancy of Si", "symbol": "Zn_Si–v_Si", "method": "The defects' values and the gaps are calculated by DFT, and not measured. The main ones are the hybrid HSE06's, with r²SCAN's beside them where those were obtained. The program is the DFT code, a plane-wave PAW code, at 420 eV, with one mean-value k-point in each supercell. In every functional the cell is held at r²SCAN's lattice, and the host's sites and the distances between them are r²SCAN's. At each charge r²SCAN relaxed many starts in the small cell (sites, bonds made or broken, spins and random moves), and the best of those in the main cell. HSE06 then relaxed the best few at the charges that might be stable, with further starts where a carrier might settle on one atom. In the main cell the lowest states' energies add r²SCAN's change from that k-point to a 2×2×2 mesh. Charged cells have Kumagai and Oba's correction (Phys. Rev. B 89, 195205), by our own code, with the static permittivity. Band edges are the perfect crystal's in the same functional, a hybrid's from a coarse mesh plus r²SCAN's change to a fine one, and they aren't shifted to the measured gap. As a check of the size, r²SCAN's lowest structures were relaxed again in the large cell. There is no spin–orbit coupling, dispersion term or vibrational energy. Each run's spin is collinear and fixed. Open shells with no net spin were tried only on dangling bonds in a covalent crystal, or where some moments had turned over by themselves. Holes on separate anions were mostly tried only with parallel spins, so their net spin is undecided.", "known_error": "Against 60 measured levels of pairs, most of them in Si and none a deep one in an oxide, this method's HSE06 missed by 0.09 eV on average and by at most 0.42, so close levels or spins may be in the wrong order, and 14 of the 60 came out metastable or at or beyond a band's edge. Against 18 measured binding energies HSE06 missed by 0.21 eV on average and by at most 0.74, nearly always binding too strongly. Other functionals' values weren't checked against measurements. Levels in wide-gap oxides and nitrides are probably less sure, since they move with the share of exact exchange. The large cell moved about 95% of r²SCAN's levels and bindings by 0.09 eV or less, though it tends to move a layered host's further. Searching 61 defects again, with three times the random moves, found a lower state in HSE06 for 5 of them, by 0.2 to 0.5 eV, and at 7 of 183 stable charges.", "definitions": "The two parts are nearest neighbours of their kinds of site, and an interstitial lies beside its partner or on an atom beside it. A binding energy is the separate parts' energy less the pair's, so it's positive where they attract. At a fixed charge the parts share it in the cheapest way that their counted states allow, which may leave a hole (h⁺) or an electron (e⁻) to the crystal. At a given Fermi level each has its own stable charge, and electrons come and go at that level. A neutral defect is the lowest of its neutral state and its charged ones with their carriers given to the crystal, at the band's edge or self-trapped. Each charge has the lowest sites, shape and spin that were found for it, so a level may join states on unlike sites. Levels are thermodynamic. Stable charges, structures and unlabelled values are HSE06's. A level at or just beyond an edge is of a localised state, and may lie inside the real gap, above all where HSE06's is too narrow. Another functional's values are for the same charges, from its own valence band, and may lie outside its own gap. They're left out where no such state was obtained in it, or its lowest isn't counted. A state isn't counted if a carrier has over 30% of its weight spread on the far half of the atoms, so shallow, hydrogen-like levels are missing, and such a donor or acceptor shows as charged across the gap. Nor is one in which the host breaks down at an extreme charge, by joining its anions with more holes than the parts bring or by further atoms leaving their sites, though most that have a milder charge's shape do count, as do most pairs with v_O at +2. Such states weren't searched in full. A state's energy is its cell's less the perfect cell's, with its electrons exchanged at the valence band's top and no reservoir for its atoms. Its nearest atoms are in Å from its middle. An atom's moment is the spin in its share of the cell, which can be a neighbour's dangling bond's. A small v is a vacancy.", "notes_with_values_in_HSE06_unless_they_name_another_method": ["Some of these results are doubtful; see the notes after them."], "band_gap_eV": {"HSE06": 1.14, "r2SCAN": 0.77}, "binding_energies": {"at_fixed_charge": [{"reaction": "Zn_Si(0) + v_Si(0) → Zn_Si–v_Si(0)", "binding_eV": {"HSE06": 2.37, "r2SCAN": 2.18, "r2SCAN_in_the_large_cell": 2.18}}, {"reaction": "Zn_Si(-1) + v_Si(0) → Zn_Si–v_Si(-1)", "binding_eV": {"HSE06": 2.02, "r2SCAN": 1.85, "r2SCAN_in_the_large_cell": 1.83}}, {"reaction": "Zn_Si(-2) + v_Si(0) → Zn_Si–v_Si(-2)", "binding_eV": {"HSE06": 1.69, "r2SCAN": 1.54, "r2SCAN_in_the_large_cell": 1.52}}], "by_fermi_level_in_HSE06": [{"fermi_level": "the valence band's top", "reaction": "Zn_Si(0) + v_Si(+2) + 2 e⁻ → Zn_Si–v_Si(0)", "binding_eV": {"HSE06": 2.13}}, {"fermi_level": "mid-gap", "reaction": "Zn_Si(-1) + v_Si(0) → Zn_Si–v_Si(0) + e⁻", "binding_eV": {"HSE06": 2.11}}, {"fermi_level": "the conduction band's bottom", "reaction": "Zn_Si(-2) + v_Si(-2) → Zn_Si–v_Si(-2) + 2 e⁻", "binding_eV": {"HSE06": 1.1}}], "between_neutral_defects_in_HSE06": {"binding_eV": {"HSE06": 2.37}, "with_their_carriers_in_the_crystal": []}, "further_apart_in_r2SCAN": {"charge": -2, "about": "Some pairings beyond nearest neighbours, on the nearest pair's kinds of site, each relaxed once at its spin, with no search. A negative energy means that it's bound more strongly.", "pairings": [{"sites_apart_Å": 4.52, "energy_above_the_nearest_pair_eV": {"r2SCAN": 1.54}}, {"sites_apart_Å": 5.45, "energy_above_the_nearest_pair_eV": {"r2SCAN": 1.55}}]}}, "stable_charges_in_HSE06": [0, -1, -2], "charge_transition_levels": [{"transition": "(0/-1)", "above_valence_band_eV": {"HSE06": 0.67, "r2SCAN": 0.51, "r2SCAN_in_the_large_cell": 0.54}, "below_conduction_band_in_HSE06_eV": 0.47}, {"transition": "(-1/-2)", "above_valence_band_eV": {"HSE06": 0.95, "r2SCAN": 0.76, "r2SCAN_in_the_large_cell": 0.77}, "below_conduction_band_in_HSE06_eV": 0.19}], "parts_alone": {"Zn_Si": {"stable_charges_in_HSE06": [0, -1, -2], "charge_transition_levels": [{"transition": "(0/-1)", "above_valence_band_eV": {"HSE06": 0.32, "r2SCAN": 0.18, "r2SCAN_in_the_large_cell": 0.2}, "below_conduction_band_in_HSE06_eV": 0.83}, {"transition": "(-1/-2)", "above_valence_band_eV": {"HSE06": 0.63, "r2SCAN": 0.45, "r2SCAN_in_the_large_cell": 0.46}, "below_conduction_band_in_HSE06_eV": 0.52}], "levels_at_or_just_beyond_an_edge_in_HSE06": [{"transition": "(+1/0)", "above_valence_band_eV": {"HSE06": 0.01, "r2SCAN": -0.06, "r2SCAN_in_the_large_cell": -0.04}, "below_conduction_band_in_HSE06_eV": 1.14}]}, "v_Si": {"stable_charges_in_HSE06": [2, 1, 0, -1, -2], "charge_transition_levels": [{"transition": "(+2/+1)", "above_valence_band_eV": {"HSE06": 0.09, "r2SCAN": -0.12, "r2SCAN_in_the_large_cell": -0.12}, "below_conduction_band_in_HSE06_eV": 1.05}, {"transition": "(+1/0)", "above_valence_band_eV": {"HSE06": 0.15, "r2SCAN": 0.06, "r2SCAN_in_the_large_cell": 0.08}, "below_conduction_band_in_HSE06_eV": 1.0}, {"transition": "(0/-1)", "above_valence_band_eV": {"HSE06": 0.71, "r2SCAN": 0.46, "r2SCAN_in_the_large_cell": 0.48}, "below_conduction_band_in_HSE06_eV": 0.43}, {"transition": "(-1/-2)", "above_valence_band_eV": {"HSE06": 0.99, "r2SCAN": 0.79, "r2SCAN_in_the_large_cell": 0.75}, "below_conduction_band_in_HSE06_eV": 0.16}]}}, "states": [{"method": "HSE06", "charge": 2, "stable_for_fermi_levels_eV": null, "net_spin_μB": 2, "structure": "One Zn lies on a 4-fold site of Si, with 3 Si at 2.43 to 2.44 Å. A 4-fold site of Si is empty, 2.43 Å from the Zn. Its largest moments, in μB, are 0.24 on Zn, 0.19 on Si, 0.19 on Si and 0.18 on Si.", "energy_eV": {"HSE06": -2041.638}, "of_which_Kumagai_Oba_correction_eV": 0.213}, {"method": "HSE06", "charge": 1, "stable_for_fermi_levels_eV": null, "net_spin_μB": 1, "structure": "One Zn lies on a 4-fold site of Si, with 3 Si at 2.38 to 2.48 Å. A 4-fold site of Si is empty, 2.35 Å from the Zn. Its largest moments, in μB, are 0.23 on Si and 0.13 on Zn.", "energy_eV": {"HSE06": -2041.889}, "of_which_Kumagai_Oba_correction_eV": 0.023}, {"method": "HSE06, with r²SCAN's change to the finer mesh in its energy", "charge": 0, "stable_for_fermi_levels_eV": [0.0, 0.67], "net_spin_μB": 0, "structure": "One Zn lies between the sites, with 6 Si at 2.75 to 2.76 Å. A 4-fold site of Si is empty, 1.18 Å from the Zn. A 4-fold site of Si is empty, 1.18 Å from the Zn. The two empty sites are 2.36 Å apart.", "energy_eV": {"HSE06": -2042.011}, "of_which_Kumagai_Oba_correction_eV": 0, "nearest_atoms": ["Zn 0.00 0.00 0.00", "Si 1.89 -0.68 -1.89", "Si -0.68 1.89 -1.89", "Si -1.89 -1.89 -0.68", "Si -1.89 0.68 1.89", "Si 0.68 -1.89 1.89", "Si 1.89 1.89 0.68"], "next_state_found": {"method": "HSE06", "higher_by_eV": {"HSE06": 0.48}, "net_spin_μB": 2, "structure": "One Zn lies on a 4-fold site of Si, with 3 Si at 2.34 to 2.44 Å. A 4-fold site of Si is empty, 2.46 Å from the Zn. Its largest moments, in μB, are 0.53 on Si, 0.19 on Si, 0.17 on Si and 0.15 on Zn."}}, {"method": "HSE06, with r²SCAN's change to the finer mesh in its energy", "charge": -1, "stable_for_fermi_levels_eV": [0.67, 0.95], "net_spin_μB": 1, "structure": "One Zn lies between the sites, with 6 Si at 2.72 to 2.78 Å. A 4-fold site of Si is empty, 1.14 Å from the Zn. A 4-fold site of Si is empty, 1.22 Å from the Zn. The two empty sites are 2.36 Å apart. Its largest moments, in μB, are 0.21 on Si and 0.19 on Si.", "energy_eV": {"HSE06": -2041.341}, "of_which_Kumagai_Oba_correction_eV": 0.159, "nearest_atoms": ["Zn 0.01 -0.02 0.02", "Si -1.90 -0.66 -1.87", "Si -1.90 1.87 0.66", "Si 1.89 0.68 1.85", "Si 1.89 -1.85 -0.68", "Si 0.67 1.90 -1.89", "Si -0.68 -1.88 1.88"], "next_state_found": {"method": "HSE06, with r²SCAN's change to the finer mesh in its energy", "higher_by_eV": {"HSE06": 0.03}, "net_spin_μB": 1, "structure": "One Zn lies on a 4-fold site of Si, with 3 Si at 2.36 to 2.38 Å. A 4-fold site of Si is empty, 2.37 Å from the Zn. Its largest moments, in μB, are 0.52 on Si."}}, {"method": "HSE06, with r²SCAN's change to the finer mesh in its energy", "charge": -2, "stable_for_fermi_levels_eV": [0.95, 1.14], "net_spin_μB": 2, "structure": "One Zn lies on a 4-fold site of Si, with 3 Si at 2.38 Å. A 4-fold site of Si is empty, 2.27 Å from the Zn. Its largest moments, in μB, are 0.36 on Si, 0.36 on Si and 0.36 on Si.", "energy_eV": {"HSE06": -2040.39}, "of_which_Kumagai_Oba_correction_eV": 0.501, "nearest_atoms": ["Zn -0.65 0.66 0.65", "Si 1.88 0.60 -1.88", "Si -0.61 -1.88 -1.89", "Si 1.89 -1.88 0.61", "Si -2.03 2.03 -0.72", "Si 0.72 2.03 2.03", "Si -2.03 -0.71 2.03"], "next_state_found": {"method": "HSE06, with r²SCAN's change to the finer mesh in its energy", "higher_by_eV": {"HSE06": 0.13}, "net_spin_μB": 0, "structure": "One Zn lies on a 4-fold site of Si, with 3 Si at 2.36 to 2.37 Å. A 4-fold site of Si is empty, 2.42 Å from the Zn."}}, {"method": "HSE06, with r²SCAN's change to the finer mesh in its energy", "charge": -3, "stable_for_fermi_levels_eV": null, "net_spin_μB": 1, "structure": "One Zn lies between the sites, with 6 Si at 2.70 to 2.72 Å. A 4-fold site of Si is empty, 1.16 Å from the Zn. A 4-fold site of Si is empty, 1.19 Å from the Zn. The two empty sites are 2.36 Å apart. Its largest moments, in μB, are 0.15 on Si, 0.15 on Si, 0.14 on Si and 0.14 on Si.", "energy_eV": {"HSE06": -2038.919}, "of_which_Kumagai_Oba_correction_eV": 1.039}], "search": {"charges_tried": [-4, -3, -2, -1, 0, 1, 2, 3, 4], "r2SCAN_relaxations_in_the_small_cell": 385, "r2SCAN_relaxations_in_the_main_cell": 83, "HSE06_relaxations": 22}, "host_crystal": {"lattice": "relaxed in r²SCAN", "primitive_cell_Å": ["0.0000 2.7221 -2.7221", "-2.7221 -2.7221 0.0000", "0.0000 2.7221 2.7221"], "atoms_Å": ["Si -2.0415 0.6805 -2.0416", "Si -0.6805 2.0416 2.0416"], "static_permittivity_in_r2SCAN_xx_yy_zz": [11.7, 11.7, 11.7], "supercells": {"small": {"atoms": 64, "nearest_image_Å": 10.9}, "main": {"atoms": 216, "nearest_image_Å": 16.3, "matrix": [[-3, -6, -3], [-3, 0, 3], [-3, 0, -3]], "k_point": [0.23, -0.23, -0.25]}, "large": {"atoms": 512, "nearest_image_Å": 21.8}}}, "notes_on_the_results": {"notes_with_values_in_HSE06_unless_they_name_another_method": ["Zn_Si–v_Si(-2) has another spin within 0.1 eV, so its spin is undecided.", "Zn_Si(+1) has another spin within 0.1 eV, so its spin is undecided.", "v_Si(0) has another spin within 0.1 eV, so its spin is undecided.", "v_Si(-1) has another spin within 0.1 eV, so its spin is undecided.", "v_Si(-2) has more of the host's atoms off their sites than at 0, so its further carriers may be held by the rearranged host as much as by the defect."]}, "run_times": ["search of many r²SCAN relaxations, four at a time, in the small cell, 14 runs (63 to 64 atoms): 278 to 910 s each on 16 vCPUs (AMD EPYC).", "r²SCAN relaxation, in the main cell, 87 runs: 70 to 1,161 s each on 8 vCPUs (AMD EPYC, Intel Xeon).", "HSE06 band edges, in the primitive cell (2 atoms): 7 s on 32 vCPUs (AMD EPYC).", "r²SCAN band edges, in the primitive cell, 2 runs (2 atoms): 6 to 14 s each on 32 vCPUs (AMD EPYC).", "HSE06 relaxation, in the main cell, 23 runs: 7 to 27 s each on one H100.", "r²SCAN single point, in the main cell on 2×2×2 k-points, 30 runs: 87 to 735 s each on 16 vCPUs (AMD EPYC, Intel Xeon).", "r²SCAN single point, in the main cell, 11 runs: 64 to 377 s each on 8 vCPUs (AMD EPYC, Intel Xeon).", "r²SCAN relaxation, in the large cell: 113 s on 32 vCPUs (AMD EPYC).", "r²SCAN relaxation, in the large cell, 4 runs: 8 to 34 s each on one H100."]}